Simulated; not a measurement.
{"formula": "Ba2EuNbO6", "space_group": "C2/c", "property": "band gap and magnetic moments under pressure", "method": {"name": "r²SCAN, from cells of slightly less and more volume with the shape and atoms relaxed, at 0 K", "program": "dft", "known_error": "In our tests of r²SCAN on nine mostly stiff crystals without moments, the gap's dE/d ln V was on average 1.0 eV from the measured one and its dE/dP 7 meV per GPa, though a soft crystal's error per GPa can be many times that, and those tests say nothing of a magnet's slopes."}, "notes": ["The remaining notes are on the crystal's structure and ground state.", "The crystal's structure is within 0.1 Å of space group C2/m.", "r²SCAN puts Eu's filled 4f levels too high, which narrows the gap of a compound of divalent Eu or closes it, and its volume can be 5% too small. It also binds trivalent Eu too weakly, by about 0.6 eV for each Eu atom beyond its usual error, in our test against measurement.", "Beside the open 4f shell of trivalent Ce, Eu or Yb, the gap in r²SCAN usually opens at the 4f levels, and was 4 to 8 times too narrow in our tests on five oxides.", "r²SCAN can choose the wrong magnetic order, or give one to a crystal that really has none."], "caution": "The crystal's structure or ground state is in some doubt; see the notes after the results.", "values": {"gap_slope_with_pressure_meV_per_GPa": null, "gap_slope_with_log_volume_eV": null, "least_direct_gap_slope_with_log_volume_eV": null, "log_moment_slope_with_log_volume": null, "hydrostatic_bulk_modulus_GPa": null}, "structure": {"cell": {"a": 10.459, "b": 6, "c": 10.416, "beta": 108.93}, "sites": [["Ba", "8f", 0.1231, 0.2493, 0.6243], ["Eu", "4c", 0.25, 0.25, 0], ["Nb", "4e", 0, 0.249, 0.25], ["O", "8f", 0.1007, 0.0141, 0.3802], ["O", "8f", 0.1019, 0.484, 0.3788], ["O", "8f", 0.1428, 0.2468, 0.1606]], "relaxed_in": "r²SCAN", "starting_structure": "a calculated one from the Materials Project"}, "ground_state": {"method": "r²SCAN", "program": "dft", "energy_above_hull_meV_per_atom": 0, "band_gap_eV": 0.61, "magnetic_order": "ferromagnetic", "kind_of_order_is_decided_in_this_method": false}, "notes_on_the_results": {"notes": ["Under pressure the cell's shape doesn't follow smoothly, so the numbers that follow may be far off, and don't count as results. With 2% less and more volume (steps of 0.02 in ln V), and the shape and atoms relaxed, in the same magnetic order, the pressure changes by +2.86 and −2.61 GPa, which is a bulk modulus of 137 GPa. Each 1% of volume changes a by 0.33%, b by 0.38% and c by 0.31%, and the angles too. The r²SCAN gap changes by +23 meV when squeezed and by −27 meV when stretched, so dE/d ln V is −1.26 eV and dE/dP is 9.2 meV per GPa. The least direct gap is given no slope, since the cell folds the bands of a smaller one. The integral of the spin density's size, which is 0.63 μB per atom, changes by −0.25% when squeezed and by +0.28% when stretched, so d ln m/d ln V is 0.13. The net moment doesn't change.", "The remaining notes are on the crystal's structure and ground state.", "The crystal's relaxation began in space group I4/m with 10 atoms in the primitive cell, and didn't keep that symmetry.", "Its Eu has a moment of about 6 μB, which marks it as trivalent, or nearly so. The real trivalent ion has no moment in its ground state, since its orbital moment, which is left out here, cancels its spin. r²SCAN also puts its one empty majority-spin 4f level at or just above the Fermi level, which closes any real gap or makes it far too narrow."]}, "run_times": {"this_property": ["r²SCAN relaxation in a fixed cell, 11 runs (20 atoms, 108 k-points, spin-polarised): from 61 s (4 steps) to 2.7 min (7 steps) on 16 vCPUs (AMD EPYC), summing to 22 min.", "r²SCAN single point with band energies, 3 runs (20 atoms, 108 k-points, bands at 97 k-points, spin-polarised): 43 to 45 s each on 16 vCPUs (AMD EPYC), summing to 2.2 min.", "Together these used 6.5 vCPU-hours."]}}